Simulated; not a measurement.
{"formula": "BaCr(AsO4)2", "space_group": "C2/m", "property": "magnetic ordering temperature, exchange couplings and magnons", "method": {"name": "r²SCAN+U (U = 1 eV on Cr) fit to collinear orders' energies, with a classical Monte Carlo", "program": "The DFT code and UppASD 6.0.2", "known_error": "On oxides and fluorides with a U it was mostly too low, and came within a quarter of the measured ordering temperature for 7 of 9 in our first test but only 1 of 11 in a second, where it gave 0.1 to 2 times the measured one, and it was far too high for a ferromagnetic iodide."}, "notes": ["These values belong to the calculated collinear order, which may well not be the real one, and another order would have others.", "The couplings are from the energies of collinear orders, with the relaxed crystal held. 10 runs were made, in cells of up to 24 atoms. The k-meshes have 54 to 72 points.", "The Curie–Weiss temperature is much rougher than an ordering temperature, and can have the wrong sign where couplings compete.", "A coupling's neighbours are the number of such pairs that an atom of its first site has, on average.", "With the same couplings, quantum spins S would have mean-field and Curie–Weiss temperatures (S + 1)/S times as large as these classical ones.", "With a U the couplings and magnons may still be too strong. Classical spins order too low, which can hide that in the temperature.", "The remaining notes are on the crystal's structure and ground state.", "r²SCAN+U can choose the wrong magnetic order, or give one to a crystal that really has none."], "caution": "Some of these results are doubtful; see the notes after them.", "values": {"neel_temperature_K": null, "mean_field_temperature_K": null, "curie_weiss_temperature_K": -9.9, "model_keeps_the_order": null, "magnon_bandwidth_meV": null, "mean_spins_with_what_they_induce_μB": {"Cr": 2.0}, "chief_couplings": [{"pair": "Cr–Cr", "distance_Å": 4.85, "neighbours": 4, "spins": "half opposed", "J_meV": 0.38}, {"pair": "Cr–Cr", "distance_Å": 5.39, "neighbours": 2, "spins": "opposed", "J_meV": -1.98}, {"pair": "Cr–Cr", "distance_Å": 7.82, "neighbours": 2, "spins": "opposed", "J_meV": -0.05}]}, "structure": {"cell": {"a": 8.072, "b": 5.394, "c": 7.823, "beta": 95.4}, "sites": [["Ba", "2a", 0, 0, 0], ["Cr", "2c", 0, 0, 0.5], ["As", "4i", 0.3756, 0, 0.6987], ["O", "4i", 0.229, 0, 0.5268], ["O", "4i", 0.3147, 0, 0.8955], ["O", "8j", 0.0041, 0.2442, 0.3183]], "relaxed_in": "r²SCAN+U (U = 1 eV on Cr)", "starting_structure": "a calculated one, made by putting other elements into a structure from the Materials Project or the Crystallography Open Database and relaxing it with the learned potential PET-OMat"}, "ground_state": {"method": "r²SCAN+U", "program": "dft", "energy_above_hull_meV_per_atom": 28, "magnetic_order": "antiferromagnetic"}, "notes_on_the_results": {"notes": ["They are fitted to E = −Σ J e·e over pairs of unit vectors, so a positive J favours parallel spins. There are 4 couplings, out to 8.9 Å, which take in those of longer bonds. Of the couplings, 1 is too small to tell from none, and taken as none. The fit has no separate term for one bond within that reach. The fit misses the energies by 0.02 meV per spin, where those energies span 4.8 meV per spin.", "All of one atom's couplings add up to: Cr +4.07 meV. In such a sum each counts as positive where it favours this order. In the model, parallel spins lie 3.3 meV per spin above this order, with the structure held.", "Cooled in UppASD, the model ends in a spiral or canted state, 0.04 meV per spin below this order. That gain is 1.7% of the cooled state's energy. In that state the Cr–Cr pairs at 4.85 Å that are opposed in this order have a mean cosine of +0.05, and the Cr–Cr pairs at 4.85 Å that are parallel in this order have a mean cosine of +0.12. The gain is under twice what the fit misses its own energies by, so it doesn't show which state is really lower.", "In a classical Monte Carlo (UppASD) the cooled state orders at 3.7 K, against 16 K in mean field. Since that state isn't the collinear order that was calculated, neither of its temperatures is given as a value.", "The remaining notes are on the crystal's structure and ground state.", "In our tests on oxides of tetravalent or pentavalent Cr, so narrow a gap in r²SCAN with a U was typically a quarter of HSE06's. So it may be several times too narrow, though the only one that we could set against measurement was too wide."]}, "run_times": {"this_property": ["r²SCAN+U single point, 10 runs (24 atoms, spin-polarised): from 14 s (54 k-points) to 28 s (64 k-points) on 16 vCPUs (AMD EPYC), summing to 3.4 min.", "UppASD, classical Heisenberg Monte Carlo temperature scan with the model's ground state (2 spins and 8 couplings per cell, supercells of some thousands of spins): 45 s on 16 vCPUs (AMD EPYC).", "Together these used 66 vCPU-minutes."]}}